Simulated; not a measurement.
{"formula": "BaBe2(BO3)2", "space_group": "Fddd", "property": "large polarons", "method": {"name": "r²SCAN, by Fröhlich's model and Feynman's solution of it, from the band masses, the Born charges and the vibrations at Γ", "program": "dft", "known_error": "In our tests on six simple semiconductors and halides, the electrons' coupling lay within 20% of the value that follows from measurements in five (listed by Devreese, arXiv:cond-mat/0004497) and was half of it in CuCl (whose measured phonon we took from memory), and holes, edges of d or f bands and compounds of Pb, Bi or Po weren't tested."}, "notes": ["Masses are in electron masses, at the polar phonons' energy from each band edge, and α is the Fröhlich coupling. The model leaves out short-range forces, which can trap a carrier whatever its α.", "Here k is in the reciprocal vectors of the cell that is given.", "The remaining notes are on the crystal's structure and ground state.", "The gap in r²SCAN is typically 20 to 30% too narrow, by our tests."], "values": {"electron_frohlich_coupling": 3.14, "electron_polaron_binding_meV": 168, "electron_polaron_mass_m_e": 1.0, "hole_frohlich_coupling": 7.12, "hole_polaron_binding_meV": null, "hole_polaron_mass_m_e": null, "mean_longitudinal_polar_phonon_meV": 51}, "structure": {"origin_choice": 2, "cell": {"a": 6.289, "b": 11.735, "c": 12.999}, "sites": [["Ba", "8a", 0.125, 0.125, 0.125], ["Be", "16g", 0.125, 0.125, 0.5326], ["B", "16f", 0.125, 0.4102, 0.125], ["O", "16f", 0.125, 0.5273, 0.125], ["O", "32h", 0.0819, 0.3521, 0.0361]], "relaxed_in": "r²SCAN", "starting_structure": "a measured one from the Crystallography Open Database"}, "ground_state": {"method": "r²SCAN", "program": "dft", "energy_above_hull_meV_per_atom": 0, "magnetic_order": "none"}, "notes_on_the_results": {"notes": ["ε∞ is 2.83 and ε₀ is 8.93, and 1/ε∞ − 1/ε₀, as a mean over directions, is 0.242. The longitudinal polar modes that screen most lie between 15 and 176 meV. One mean stands for them only roughly.", "Electrons, at Γ: the conductivity mass is 0.50, and α uses ⟨√m⟩² = 0.50. Summed over the polar modes, α is 3.14, and with a mean phonon of 51 meV the length √(ħ/2mω) is 12.2 Å. The polaron is bound by 168 meV, and its mass is 1.0.", "Holes, at a point near k = (0, 0.8, 0): the conductivity mass is 2.2, and α uses ⟨√m⟩² = 2.4. Summed over the polar modes, α is 7.12, and with a mean phonon of 49 meV the length √(ħ/2mω) is 5.7 Å. The polaron is bound by 409 meV, and its mass is 49. The polaron's binding and mass count as no value, since so strongly coupled a carrier may well trap itself and hop, which a large polaron's model doesn't describe. Another valley at Γ, 0.13 eV further from the gap, is left out."]}, "run_times": {"this_property": ["r²SCAN DFPT Γ-point phonons, permittivity and Born charges with their ground state (22 atoms, 45 k-points, further k-points of its own for the field's response): 23 s on 16 vCPUs (AMD EPYC).", "r²SCAN single point with band energies, 2 runs (22 atoms, 45 k-points): 11 s (bands at 56 k-points) and 11 s (bands at 99 k-points) on 16 vCPUs (AMD EPYC).", "r²SCAN single point with band energies, 3 runs (22 atoms, 45 k-points): from 8 s (bands at 4 k-points) to 10 s (bands at 1 k-point) on 4 vCPUs (AMD EPYC), summing to 27 s.", "Together these used 14 vCPU-minutes."]}}